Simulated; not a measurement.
{"formula": "Ba2EuSbO6", "space_group": "C2/m", "property": "relaxed structure and ground state", "method": {"name": "r²SCANh", "program": "dft", "in_general": "The crystal is relaxed with density functional theory in a plane-wave PAW code, using r²SCANh, a hybrid of r²SCAN with a tenth of exact exchange, with spin. DFT starts from a learned potential's guess (PET-MAD or PET-OMat) where that lies near the starting structure, and from the starting structure too where the guess goes far. A few collinear magnetic orders are tried wherever a moment survives, and the relaxation keeps the starting symmetry unless such an order lowers it. All this is at 0 K, for perfectly ordered crystals, without zero-point energy, spin–orbit coupling, a Hubbard U or long-range dispersion forces. Here r²SCAN relaxes each crystal first and searches its magnetic orders. r²SCANh then relaxes it again on a coarser k-mesh, and its energy is corrected to the usual mesh by the change that r²SCAN shows between the two. That leaves an error of about 2 meV per atom in an insulator, and up to 20 in a metal. Where both functionals give a crystal no moments and a gap of over 0.15 eV, and r²SCAN shows that the coarser mesh displaces its structure, that is corrected in the same way."}, "notes": ["Eu's 4f electrons are in the valence. Functionals often place such levels poorly, and we haven't tested r²SCANh on them."], "caution": "Some of these results are doubtful; see the notes after them.", "structure": {"cell": {"a": 10.366, "b": 6.005, "c": 6.005, "beta": 125.13}, "sites": [["Ba", "4i", 0.2496, 0, 0.7484], ["Eu", "2a", 0, 0, 0], ["Sb", "2d", 0, 0.5, 0.5], ["O", "4i", 0.2669, 0, 0.2369], ["O", "8j", 0.0159, 0.2664, 0.283]], "relaxed_in": "r²SCANh", "starting_structure": "a measured one from the Crystallography Open Database", "before_relaxation": {"space_group": "Fm-3m", "cell": {"a": 8.489}, "sites": [["Ba", "8c", 0.25, 0.25, 0.25], ["Eu", "4a", 0, 0, 0], ["Sb", "4b", 0.5, 0.5, 0.5], ["O", "24e", 0.265, 0, 0]]}}, "values": {"volume_Å3_per_atom": 15.28, "density_g_per_cm3": 7.0, "formation_energy_eV_per_atom": -2.754, "band_gap_eV": 2.56, "least_direct_gap_eV": 2.62, "magnetic_order": "antiferromagnetic", "net_spin_moment_μB_per_formula_unit": 0.0, "largest_atomic_spin_moment_μB": 5.89}, "measured": ["Measured at an unlisted temperature, in space group Fm-3m: a = 8.489 Å (Zeitschrift für anorganische und allgemeine Chemie 510, 194, 1984; COD 1535913). The relaxed volume is 0.1% smaller. The relaxed crystal is less symmetric than the measured one: its cell's shape differs by strains of up to 0.3%, and its atoms are displaced by up to 0.18 Å."], "notes_on_the_results": {"notes": ["Relaxed Ba₂EuSbO₆: space group C2/m, 10 atoms in the primitive cell, 15.28 Å³ per atom, 7.00 g/cm³", "The crystal began in space group Fm-3m with 10 atoms in the primitive cell, and lost some of that symmetry.", "Neighbours: Ba has 12 O at 2.83 to 3.18 Å [BaO₁₂ cuboctahedron]. Eu has 6 O at 2.27 Å [EuO₆ octahedron]. Sb has 6 O (2 at 1.98 and 4 at 1.99 Å) [SbO₆ octahedron]. O1 has 1 Sb at 1.98 Å, 1 Eu at 2.27 Å and 4 Ba (1 at 2.83, 2 at 3.01 and 1 at 3.18 Å). O2 has 1 Sb at 1.99 Å, 1 Eu at 2.27 Å and 4 Ba at 2.90 to 3.11 Å. The shortest Ba–Sb distance is 3.66 Å and Ba–Eu 3.67 Å.", "Formation energy: −2.754 eV per atom, from bcc Ba (space group Im-3m), distorted bcc Eu (space group Cmme, antiferromagnetic in the lowest state that our search found in r²SCANh), rhombohedral Sb (space group R-3m) and O₂ molecules.", "A moment of about 6 μB marks Eu as trivalent, or nearly so. The real trivalent ion has no moment in its ground state, since its orbital moment, which is left out here, cancels its spin. Functionals also tend to put its one empty majority-spin 4f level too low, which can make a gap far too narrow.", "Magnetism: antiferromagnetic, with no net moment. Spins are parallel out to 5.99 Å, and opposed in 3/4 of the Eu–Eu pairs at 6.01 Å and in all at 8.48 Å. The spins form alternating (001) layers, 4.9 Å apart. The moments within atomic spheres, whose radii are about 0.4 of each atom's shortest bond and so grow with it, are Eu ±5.89 μB. r²SCAN searched the magnetic orders from 11 collinear starts, and its best with opposed spins was then relaxed in r²SCANh, as were parallel spins. In r²SCANh it lies 7.9 meV per Eu below them. In r²SCAN itself, the best order with opposed spins lies 0.2 meV per Eu above parallel spins.", "r²SCAN had relaxed the crystal to 15.43 Å³ per atom.", "Band gap (r²SCANh): 2.56 eV, indirect. The least direct gap is 2.62 eV. That is in the zone of the magnetic cell, which is twice as large as the crystal's primitive cell and folds its bands. On this structure r²SCAN's gap is 0.61 eV, and its least direct gap is 0.72 eV."], "on_the_method": {"caveats": ["A moment of about 6 μB marks Eu as trivalent, or nearly so. The real trivalent ion has no moment in its ground state, since its orbital moment, which is left out here, cancels its spin. Functionals also tend to put its one empty majority-spin 4f level too low, which can make a gap far too narrow."]}}, "run_times": {"this_calculation": ["r²SCAN single point, 11 runs (spin-polarised): from 7 s (10 atoms, 4×4×4 k-mesh, light settings) to 63 s (20 atoms, 64 k-points, light settings) on 4 vCPUs (AMD EPYC), summing to 4.2 min.", "r²SCAN single point (20 atoms, 256 k-points, spin-polarised): 46 s on 16 vCPUs (AMD EPYC).", "r²SCAN relaxation, 2 runs (spin-polarised): 19 s (10 atoms, 6×6×6 k-mesh, 4 steps) and 47 s (20 atoms, 108 k-points, 5 steps) on 16 vCPUs.", "r²SCAN single point, 8 runs (spin-polarised): from 7 s (10 atoms, 4×4×4 k-mesh, light settings) to 17 s (20 atoms, 32 k-points, light settings) on 4 vCPUs (AMD EPYC), summing to 96 s.", "r²SCAN single point, 2 runs (20 atoms, spin-polarised): 9 s (108 k-points) and 17 s (144 k-points) on 16 vCPUs (AMD EPYC).", "r²SCAN relaxation (10 atoms, 5×5×5 k-mesh, spin-polarised, 6 steps): 22 s on 16 vCPUs (Intel Xeon).", "r²SCANh single point, 3 runs (spin-polarised): from 22 s (10 atoms, 4×4×4 k-mesh) to 48 s (20 atoms, 32 k-points) on 16 vCPUs (AMD EPYC), summing to 1.7 min.", "PBEsol+U single point, 4 runs (spin-polarised): from 6 s (10 atoms, 16 k-points) to 14 s (20 atoms, 15 k-points) on 4 vCPUs (AMD EPYC), summing to 38 s.", "PBEsol+U search for the lowest filling of the orbitals, 2 runs (spin-polarised, light settings): 14 s (10 atoms, 16 k-points) and 1.8 min (20 atoms, 15 k-points) on 4 vCPUs (AMD EPYC).", "r²SCANh single point, 2 runs (spin-polarised): 44 s (10 atoms, 4×4×4 k-mesh) and 7.3 min (20 atoms, 32 k-points) on 16 vCPUs (AMD EPYC).", "r²SCANh relaxation, 2 runs (spin-polarised): 80 s (10 atoms, 4×4×4 k-mesh, 5 steps) and 2.7 min (20 atoms, 32 k-points, 7 steps) on 16 vCPUs (AMD EPYC).", "r²SCAN single point with band energies, 2 runs (20 atoms, 144 k-points, spin-polarised): 13 s (bands at 38 k-points) and 38 s (bands at 150 k-points) on 16 vCPUs.", "r²SCANh single point with band energies (20 atoms, 24 k-points, bands at 2 k-points, spin-polarised): 39 s on 16 vCPUs (AMD EPYC).", "Together these used 5.3 vCPU-hours."]}}